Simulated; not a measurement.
{"formula": "Rh3Bi2As", "space_group": "Cmc2_1", "property": "Bader charges", "method": {"name": "r²SCAN, with Bader's analysis of the density", "program": "our DFT code", "known_error": "In our tests on over 100 crystals, our DFT code's and VASP's mean charges of an element differed by 0.01 e in the median, and by about 0.3 e at most, in perchlorates, where our DFT code's match a calculation with all the electrons."}, "notes": ["A Bader charge is not an oxidation state: in a salt it's usually smaller, and in an alloy it also counts how the atoms share the space.", "Our own script averages the atoms' charges, and gives any maximum of the density on a bond between two like atoms of a non-metal or metalloid to those atoms.", "Electrons between the atoms, as in an electride, count as an atom's unless the density has a maximum there.", "The values leave out spin–orbit coupling."], "values": {"mean_charges_e": {"Rh": -0.32, "Bi": 0.47, "As": 0.04}, "mean_basin_volumes_Å3": {"Rh": 17.6, "Bi": 22.9, "As": 16.0}}, "structure": {"cell": {"a": 11.842, "b": 6.759, "c": 5.73}, "sites": [["Rh", "4a", 0, 0.0412, 0], ["Rh", "8b", 0.1234, 0.4551, 0.0357], ["Bi", "8b", 0.1735, 0.171, 0.7131], ["As", "4a", 0, 0.3007, 0.3177]], "relaxed_in": "r²SCAN", "starting_structure": "a calculated one from the Alexandria database"}, "ground_state": {"method": "r²SCAN", "program": "our DFT code", "energy_above_hull_meV_per_atom": 38, "magnetic_order": "none"}, "run_times": {"this_property": ["Our DFT code, r²SCAN single point with Bader charges (12 atoms, 360 k-points): 78 s on 4 vCPUs (AMD EPYC)."]}}